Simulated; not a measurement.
{"formula": "Zn3As2", "space_group": "P4_2/nmc", "property": "the gap and the moments in HISS, a hybrid with two range separations", "method": {"name": "a middle-range hybrid, starting from the crystal as relaxed in r²SCAN", "program": "dft", "run_in": "HISS", "in_general": "HISS has exact exchange only at middle range (Lucero et al., 2012). Spin–orbit coupling and zero-point motion are left out. Allowing for those, in our tests it usually beat HSE06 in main-group semiconductors above 1.5 eV (tetrahedral ones mostly within 0.3), copper and silver halides, and wide-gap ionic crystals, though there it stays too narrow. Narrower gaps were too wide, and transition-metal oxides' by up to 3 eV. The DFT code gives the levels and the moments, and our own scripts find the band edges among them.", "caveats": ["The authors of HISS fitted its three parameters partly to the band gaps of a small set of solids, and this crystal may have been among them."]}, "notes": ["The DFT code calculated the crystal as relaxed in r²SCAN, with no atom moved, in HISS, which has exact exchange only at middle range, on PBE: at most 36%, where two electrons are 0.8 Å apart, and none where they meet or are far apart."], "structure": {"origin_choice": 2, "cell": {"a": 8.316, "c": 11.736}, "sites": [["Zn", "8g", 0.25, 0.0302, 0.136], ["Zn", "8g", 0.25, 0.5029, 0.3951], ["Zn", "8g", 0.25, 0.5285, 0.8607], ["As", "4c", 0.75, 0.25, 0.0022], ["As", "4d", 0.25, 0.25, 0.4962], ["As", "8f", 0.002, 0.998, 0.25]], "relaxed_in": "r²SCAN", "starting_structure": "a calculated one from the Materials Project"}, "values": {"band_gap_by_HISS_in_eV": 0.88, "excess_of_the_least_direct_gap_over_the_band_gap_by_HISS_in_eV": 0}, "notes_on_the_results": {"notes": ["Band gap (HISS): 0.88 eV, direct, at Γ. r²SCAN's own gap is 0.22 eV, and direct."]}, "run_times": {"this_calculation": ["HISS single point (40 atoms, 8 k-points): 1.7 min on 32 vCPUs (AMD EPYC).", "HISS single point with band energies (40 atoms, 8 k-points, bands at 3 k-points): 3.0 min on 32 vCPUs (AMD EPYC).", "Together these used 2.5 vCPU-hours."]}}